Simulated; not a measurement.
{"formula": "BaPb3Br4F4", "space_group": "P4mm", "property": "effective masses", "method": {"name": "r²SCAN without spin–orbit coupling or phonons, as the bare bands' conductivity masses, averaged over each edge's carriers at 300 K", "program": "The DFT code and BoltzTraP2 26.3.1", "known_error": "Without spin–orbit coupling, masses in compounds of Tl, Pb, Bi, Po or At can be far off, and in our tests on two lead chalcogenides were about four times the measured ones or more."}, "notes": ["A carrier's mass is the harmonic mean over directions.", "The distance to the next band is the least at one k-point, among the states within 0.1 eV of the edge.", "Spin–orbit coupling on its heavy atoms can change the masses markedly.", "The remaining notes are on the crystal's structure and ground state.", "Without spin–orbit coupling, the gap in r²SCAN of a halide of Tl or Pb is typically about 10% too narrow.", "With spin–orbit coupling a gap in r²SCAN is usually too narrow, so it needn't be nearer the real one than the gap without."], "structure": {"cell": {"a": 4.278, "c": 15.17}, "sites": [["Ba", "1a", 0, 0, 0], ["Pb", "1a", 0, 0, 0.4976], ["Pb", "1b", 0.5, 0.5, 0.1954], ["Pb", "1b", 0.5, 0.5, 0.684], ["Br", "1a", 0, 0, 0.2722], ["Br", "1a", 0, 0, 0.7608], ["Br", "1b", 0.5, 0.5, 0.421], ["Br", "1b", 0.5, 0.5, 0.9125], ["F", "2c", 0.5, 0, 0.101], ["F", "2c", 0.5, 0, 0.5908]], "relaxed_in": "r²SCAN", "starting_structure": "a calculated one, made by putting other elements into a structure from the Materials Project or the Crystallography Open Database and relaxing it with the learned potential PET-OMat"}, "values": {"electron_mass_mₑ": 0.55, "electron_masses_by_direction_mₑ": {"in the ab plane": 0.53, "along c": 0.61}, "electron_density_of_states_mass_mₑ": 0.53, "effective_density_of_conduction_states_at_300_K_per_cm3": 9.7e+18, "conduction_bottom_at": "Γ", "distance_to_the_next_conduction_band_eV": 0.68, "hole_mass_mₑ": 2.5, "hole_masses_by_direction_mₑ": {"in the ab plane": 2.0, "along c": 4.8}, "hole_density_of_states_mass_mₑ": 3.0, "effective_density_of_valence_states_at_300_K_per_cm3": 1.3e+20, "valence_top_at": "Γ", "distance_to_the_next_valence_band_eV": 0.1}, "ground_state": {"method": "r²SCAN", "program": "dft", "energy_above_hull_meV_per_atom": 12, "magnetic_order": "none"}, "run_times": {"this_property": ["r²SCAN single point with band energies, 2 runs (12 atoms, 32 k-points): 12 s (bands at 52 k-points) and 13 s (bands at 30 k-points) on 4 vCPUs.", "r²SCAN single point with band energies, 4 runs (12 atoms, 32 k-points): from 11 s (bands at 126 k-points) to 22 s (bands at 320 k-points) on 16 vCPUs (Intel Xeon), summing to 66 s.", "BoltzTraP2, band interpolation and Boltzmann transport (12 atoms, 5 bands, 414 irreducible k-points): 10 s on 4 vCPUs (Intel Xeon).", "Together these used 20 vCPU-minutes."]}}